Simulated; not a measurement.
{"formula": "HfZrTiNi3PdAs4", "space_group": "Pm", "property": "Bader charges", "method": {"name": "r²SCAN, with Bader's analysis of the density", "program": "our DFT code", "known_error": "In our tests on over 100 crystals, our DFT code's and VASP's mean charges of an element differed by 0.01 e in the median, and by about 0.3 e at most, in perchlorates, where our DFT code's match a calculation with all the electrons."}, "notes": ["Sites are numbered by element in the order of the structure's list, and are given only where an element's atoms differ by 0.05 e or more.", "A Bader charge is not an oxidation state: in a salt it's usually smaller, and in an alloy it also counts how the atoms share the space.", "Our own script averages the atoms' charges, and gives any maximum of the density on a bond between two like atoms of a non-metal or metalloid to those atoms.", "Electrons between the atoms, as in an electride, count as an atom's unless the density has a maximum there.", "The values leave out spin–orbit coupling."], "structure": {"cell": {"a": 6.479, "b": 3.787, "c": 7.184, "beta": 90.99}, "sites": [["Hf", "1a", 0, 0, 0], ["Zr", "1a", 0.4941, 0, 0.8497], ["Ti", "1b", 0.9403, 0.5, 0.3757], ["Ni", "1a", 0.0769, 0, 0.6267], ["Ni", "1a", 0.6162, 0, 0.2352], ["Ni", "1b", 0.8319, 0.5, 0.7409], ["Pd", "1b", 0.3192, 0.5, 0.1282], ["As", "1a", 0.2216, 0, 0.3331], ["As", "1a", 0.7125, 0, 0.5476], ["As", "1b", 0.2059, 0.5, 0.7765], ["As", "1b", 0.7142, 0.5, 0.0629]], "relaxed_in": "r²SCAN", "starting_structure": "a calculated one from the Open Quantum Materials Database"}, "values": {"mean_charges_e": {"Hf": 1.66, "Zr": 1.63, "Ti": 1.47, "Ni": -0.18, "Pd": -0.58, "As": -0.91}, "charges_of_unlike_sites_e": {"Ni1": -0.21, "Ni2": -0.06, "Ni3": -0.26, "As1": -0.75, "As2": -0.79, "As3": -0.92, "As4": -1.19}, "mean_basin_volumes_Å3": {"Hf": 13.3, "Zr": 13.9, "Ti": 10.4, "Ni": 12.8, "Pd": 17.9, "As": 20.5}}, "ground_state": {"method": "r²SCAN", "program": "our DFT code", "energy_above_hull_meV_per_atom": 39, "magnetic_order": "none"}, "run_times": {"this_property": ["Our DFT code, r²SCAN single point with Bader charges (11 atoms, 504 k-points): 45 s on 16 vCPUs (Intel Xeon)."]}}